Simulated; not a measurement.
{"formula": "Cs2PbO3", "space_group": "Cmcm", "property": "relaxed structure and formation energy", "method": {"name": "r²SCAN", "program": "dft", "known_error": "On oxides and halides in our tests, it missed measured formation enthalpies by 0.07 eV per atom and volumes by 1% on average. Its competing phases and elements may have used one too. Put on one zero, their energies agreed within 0.13 meV per atom in nine of ten, but about one magnetic run in fifty ended in another state."}, "notes": ["A learned potential took the relaxation's first steps, and DFT finished it. No distortion of lower symmetry was looked for, except any that an order of spins or orbitals brings, so the crystal may be unstable against one.", "The values with spin–orbit coupling rest on a further run, with no atom moved. All the others leave it out. In our tests on four compounds of Pb, formation energies lay 0.12 eV per atom below measured enthalpies on average without the coupling, and 0.03 below with it.", "The hull is built from a list of measured and predicted phases of these elements, in the same method. Most of those were relaxed by a learned potential and then loosely by DFT, which in a few left the potential's cell as it was.", "Without spin–orbit coupling, which lowers free atoms of Tl, Pb, Bi and Po, the cohesive energy is too high.", "A label such as O1 counts that element's sites, in the structure's order.", "The formation energy is relative to bcc Cs, fcc Pb and O₂ molecules.", "The gap in r²SCAN is typically 20 to 30% too narrow, by our tests."], "values": {"formation_energy_eV_per_atom": -1.354, "energy_above_hull_meV_per_atom": 0, "cohesive_energy_eV_per_atom": 3.47, "band_gap_eV": 2.05, "gap_is_direct": true, "least_direct_gap_eV": 2.05, "density_g_per_cm3": 6.37, "volume_Å3_per_atom": 22.64, "magnetic_order": "none", "formation_energy_with_spin_orbit_eV_per_atom": -1.32, "band_gap_with_spin_orbit_eV": 2.06, "least_direct_gap_with_spin_orbit_eV": 2.06, "dimensions_of_bonding": 3, "is_polar": false, "nearest_neighbours_Å": {"Pb–O": 2.04, "Cs–O": 2.98}, "neighbours": {"Cs": "7 O at 2.98 to 3.56 Å [1 more O at 4.16 Å]", "Pb": "5 O (1 at 2.04 and 4 at 2.19 Å) [PbO₅ square pyramid]", "O1": "1 Pb at 2.04 Å and 6 Cs (2 at 2.98 and 4 at 3.56 Å)", "O2": "2 Pb at 2.19 Å (100° apart) and 4 Cs (2 at 3.08 and 2 at 3.20 Å)"}, "shortest_distances_of_other_pairs_Å": {"Pb–Pb": 3.35, "Cs–Cs": 3.7, "Cs–Pb": 3.86}, "lowest_mixture_of_other_formulas": [{"formula": "Cs4PbO4", "space_group": "P2_1/c", "share_of_atoms": 0.6, "formation_energy_eV_per_atom": -1.359, "structure_is_from": "the Materials Project"}, {"formula": "Cs2Pb3O7", "space_group": "P-1", "share_of_atoms": 0.4, "formation_energy_eV_per_atom": -1.198, "structure_is_from": "our own calculations"}], "energy_above_that_mixture_meV_per_atom": -59}, "structure": {"cell": {"a": 11.381, "b": 7.843, "c": 6.087}, "sites": [["Cs", "8g", 0.1627, 0.1459, 0.25], ["Pb", "4c", 0, 0.5889, 0.25], ["O", "4c", 0, 0.849, 0.25], ["O", "8e", 0.3757, 0, 0]], "relaxed_in": "r²SCAN", "before_relaxation": {"source": "a calculated one from the Materials Project", "space_group": "Cmcm", "cell": {"a": 11.388, "b": 7.851, "c": 6.095}, "sites": [["Cs", "8g", 0.1628, 0.1461, 0.25], ["Pb", "4c", 0, 0.5894, 0.25], ["O", "4c", 0, 0.8499, 0.25], ["O", "8e", 0.3755, 0, 0]]}}, "notes_on_the_results": {"notes": ["Through its 5 O, Pb shares edges with 2 Pb. That count leaves out Cs.", "Another structure of this formula, one from the Materials Project in space group Cmc2_1, is level with the crystal, and has nearly the same volume.", "The relaxed crystal is itself among the listed phases, one from the Materials Project, and the Materials Project or the COD lists a sample in its space group.", "No moments survive from a start with parallel spins.", "The band gap is direct, at Γ. The valence bands are as high at a point near k = (0.33, 0, 0), to within 0.01 eV. Here k is in the reciprocal axes of the conventional cell."]}, "run_times": {"relaxation_and_ground_state": ["r²SCAN single point, 3 runs (12 atoms): from 5 s (24 k-points) to 14 s (144 k-points) on 4 vCPUs (AMD EPYC), summing to 31 s.", "r²SCAN relaxation (12 atoms, 36 k-points, 4 steps): 10 s on 4 vCPUs (AMD EPYC).", "r²SCAN single point with band energies, 2 runs (12 atoms, 36 k-points): 8 s (bands at 17 k-points) and 12 s (bands at 57 k-points) on 4 vCPUs (AMD EPYC).", "r²SCAN+SOC single point with band energies (12 atoms, 24 k-points, bands at 11 k-points): 10 s on 16 vCPUs (AMD EPYC).", "Together these used 6.7 vCPU-minutes."]}}